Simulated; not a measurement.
{"subject": "A step of wet etching: the Si–Si bond of SiH₃–SiH₃, attacked in water by HO₂⁻, as an oxidant, with 6 further water molecules", "context": "The cluster is a free molecule that stands for one site of silicon, with no lattice to hold it. The etchant is met in the SC-1 clean. Clusters and etchants are crossed systematically, so this needn't be a workable etch, and one step's rate isn't a film's etch rate.", "cluster_smiles": "[SiH3:1][SiH3:2]", "etchant_smiles": "[O-:3][OH:4]", "numbered_atoms": "1 is the centre, 2 leaves it, and 3 or an atom like it attacks, and parts from 4. Protons on N, O, S and halogens are free to move, so the names are of the starting forms.", "total_charge": -1, "method": {"search": "A learned potential (OrbMol-v2), with a correction for the solvent that we fitted to DFT, searched at random for the complexes, intermediates and saddles, with protons passing directly or by way of the other molecules. It kept only paths on which the named etchant breaks the named bond, though a water may bind the centre too, and which leave the cluster's other bonds whole. So an attack by another of the molecules, on another bond or on a capping group may be faster. Most of that search ran on a quicker network that we taught to copy the potential, which then refined the lowest. All structures are closed shells, so no path by way of radicals, or of the solid's own electrons and holes, was searched.", "structures_and_vibrations": "B3LYP-D4 in PySCF, in a C-PCM continuum of water with SMD's radii (but at least 2 Å for metals), then converged the lowest candidates, followed each saddle downhill to both its ends by relaxations in short steps, and gave the vibrations, by differences of its forces. Its basis is def2-SVP on H to F, and def2-TZVP on heavier atoms without the main groups' f functions, with diffuse functions on N, chalcogens and halogens. Every structure, vibration and energy here is from DFT or beyond. ", "energies": "Final energies are single points by PySCF, in the def2-TZVPD basis with density fitting, in SMD's continuum of water at 25 °C, with SMD18's radii for Br and I and at least 2 Å for each metal. Elements past Kr have def2's scalar-relativistic core potentials, and there is no other relativity, no spin–orbit coupling and no counterpoise correction. The second continuum is C-PCM, with 1.2 times the van der Waals radii (1.32 Å for H, and at least 2.4 Å for metals) and no surface tensions. The values in a vacuum are on the same structures. There most ions with two or more negative charges don't bind their last electrons, which only the basis holds in. CCSD(T) is a composite estimate of its basis limit in a vacuum, with ωB97M-V's solvation energy added: Hartree–Fock in quadruple zeta, MP2's correlation extrapolated from triple and quadruple zeta (both by PySCF), and Psi4's DLPNO-CCSD(T) less its local MP2 in triple zeta, with its normal cut-offs, but for a tight one on pairs and looser ones on triples. The bases are jun-cc-pV(n+d)Z for H, B to F and Al to Cl, cc-pwCVnZ for the d block, and aug-cc-pwCVnZ less its highest diffuse shell for the heavier p block, with core potentials from Cu on. The d block's outer cores and the heavier p block's d shells are correlated, and other cores are frozen. On 14 small reactions of ours, the local approximation was 0.014 eV (0.6% of their mean size) from canonical CCSD(T) on average, and at most 0.04 eV (3%), and bound every complex a little too weakly.", "charges_and_bond_orders": "Charges, Wiberg's bond orders (both in intrinsic atomic orbitals) and frontier levels are ωB97M-V's in SMD. Atoms are numbered by their lines in that point's own structure, and angles are in degrees.", "free_energies": "A free energy adds to each method's energy the zero-point and thermal terms of a rigid rotor and harmonic oscillator, with Grimme's free-rotor entropy for soft modes, at 1 mol/L. Each state is the lowest arrangement that was found for it, with no symmetry number or entropy of conformers, so values are for one bond. Changes of conformer and of hydrogen bonds, the moves of protons away from an intermediate's centre or within the reactants' and products' complexes, and a metal's uptake of water are all taken to be fast.", "barriers_and_rates": "The barrier is the largest rise in free energy along the path, from the separate reactants, their complex, or any intermediate that is reached before that rise's top. B3LYP-D4, with estimated thermal terms, judges which minima off the path are so reached. But where such a minimum seemed deep enough to raise the barrier, and its way in lay within about 30 kJ/mol of that top, ωB97M-V at 25 °C settles it for all methods. Every method's barrier is along the path that is lowest by ωB97M-V, which needn't be its own lowest. Rates are Eyring's, with no tunnelling or recrossing. The continuum is that of pure water at 25 °C at every temperature, which is a rough stand-in for a hot or concentrated bath, and its own entropy is counted in the energy. Bringing molecules together costs a gas's entropy here, so a barrier from the separate reactants probably grows too fast with temperature, by roughly 15 kJ/mol in 100 K, and these rates give no reliable activation energy."}, "known_errors": "These calculations missed their check against measurements, in every method. On 31 measured rates of molecules in water, ωB97M-V's barriers are 13 kJ/mol (17%) off on average, which is over a hundredfold in rate. It orders 49 of 53 clearly different pairs of molecules' rates rightly, but its differences are about as far off as the measured ones are large. Against 19 etch rates of Si, Ge and their compounds, each taken as one site's barrier, it's 27 kJ/mol (30%) off, and orders only 16 of 21 clear pairs rightly, so it doesn't predict selectivities. Its 22 activation energies are 30 kJ/mol (51%) too low on average. No molecule tested an oxidation, fluoride's attack on Si, or any bond of Si or Ge but Si–O, and nothing tested HfO₂, ZrO₂, a low-k film or any III–V compound but AlN. For Si–Si and Si–H bonds, ωB97M-V's barriers are 4 kJ/mol (5%) off on average against five etch rates of silicon, in baths with no oxidant. In our oxidations by peroxides, ωB97M-V is on average 14 kJ/mol (about 12% of the barrier) above CCSD(T) at 100 highest saddles whose O–O is over 1.7 Å, by up to 49, but on average level with it at 292 shorter ones. So a barrier with a long O–O is probably too high, and its choice between two mechanisms with unlike O–O lengths is unreliable. The products' complex is the lowest oxidised form that was found, which may lie further steps beyond the last saddle. In our own tests, three new searches in place of the one, with an earlier and less thorough way of following them up, moved 102 barriers by 4 kJ/mol (6%) on average, 13 of them by over 10, and by at most 26. Converging and vibrating the structures again in a triple-zeta basis on every atom moved 21 smaller cases' barriers by 1.2 kJ/mol (1.4%) on average, and by at most 4. The forces leave out the grid's response. Adding it, on a finer grid, moved 34 structures' free energies by 0.3 kJ/mol on average (0.4% of a typical barrier), and by at most 3.", "separate_reactants": {"about": "The zero of every level is the cluster alone at 1 mol/L, and the etchant together with its waters at 1 mol/L, each in the continuum. The etchant's waters are arranged as in a further search, for forms with fewer hydrogen bonds, whose softer vibrations lower the free energy. ", "cluster": {"centre": "Si1", "centre's_charge": 0.39, "centre's_neighbours": [{"atoms": "Si1–Si2", "group": "SiH₃, which leaves", "length_ang": 2.348, "bond_order": 1.01, "charge": 0.39}, {"atoms": "Si1–H3", "group": "H", "length_ang": 1.487, "bond_order": 0.96, "charge": -0.13, "angle_from_the_leaving_atom": 110}, {"atoms": "Si1–H4", "group": "H", "length_ang": 1.487, "bond_order": 0.96, "charge": -0.13, "angle_from_the_leaving_atom": 110}, {"atoms": "Si1–H5", "group": "H", "length_ang": 1.487, "bond_order": 0.96, "charge": -0.13, "angle_from_the_leaving_atom": 110}], "highest_filled_eV": -10.248, "lowest_empty_eV": 1.155}, "etchant_with_its_waters": {"molecules": "HO₂⁻ + 6 H₂O", "highest_filled_eV": -8.924}}, "mechanism": "oxidation in several steps", "lowest_path_found": [{"point": "the reactants' complex", "molecules": "Si₂H₆ + HO₂⁻ + 6 H₂O", "free_energy_at_25_C_kJ_per_mol": {"ωB97M-V": 31.1, "PBE0-D3(BJ)": 27.0, "r²SCAN-D4": 28.1, "LC-ωPBE-D3(BJ)": 30.2, "ωB97M-V in C-PCM": 28.0}, "energy_without_thermal_terms_by_ωB97M-V_kJ_per_mol": -23.0, "centre": "Si1", "centre's_charge": 0.39, "centre's_neighbours": [{"atoms": "Si1–Si2", "group": "SiH₃, which leaves", "length_ang": 2.348, "bond_order": 1.01, "charge": 0.38}, {"atoms": "Si1–H11", "group": "H", "length_ang": 1.483, "bond_order": 0.96, "charge": -0.13, "angle_from_the_leaving_atom": 112}, {"atoms": "Si1–H12", "group": "H", "length_ang": 1.488, "bond_order": 0.96, "charge": -0.13, "angle_from_the_leaving_atom": 109}, {"atoms": "Si1–H13", "group": "H", "length_ang": 1.487, "bond_order": 0.96, "charge": -0.13, "angle_from_the_leaving_atom": 111}]}, {"point": "saddle 1", "what": "Between the two ends of its descents, Si2–O3 forms.", "unstable_mode_per_cm": "56i", "that_mode_mostly_changes": ["Si2–O3"], "free_energy_at_25_C_kJ_per_mol": {"ωB97M-V": 46.1, "PBE0-D3(BJ)": 47.5, "r²SCAN-D4": 43.6, "LC-ωPBE-D3(BJ)": 55.0, "ωB97M-V in C-PCM": 35.0}, "energy_without_thermal_terms_by_ωB97M-V_kJ_per_mol": -25.8, "centre": "Si1", "centre's_charge": 0.38, "centre's_neighbours": [{"atoms": "Si1–Si2", "group": "SiH₃(O), which leaves", "length_ang": 2.337, "bond_order": 1.0, "charge": 0.44}, {"atoms": "Si1–H11", "group": "H", "length_ang": 1.494, "bond_order": 0.94, "charge": -0.15, "angle_from_the_leaving_atom": 113}, {"atoms": "Si1–H12", "group": "H", "length_ang": 1.489, "bond_order": 0.96, "charge": -0.14, "angle_from_the_leaving_atom": 110}, {"atoms": "Si1–H13", "group": "H", "length_ang": 1.487, "bond_order": 0.96, "charge": -0.14, "angle_from_the_leaving_atom": 113}], "other_changing_bonds": [{"atoms": "Si2–O3", "length_ang": 2.389, "bond_order": 0.14}]}, {"point": "intermediate 1", "what": "an intermediate with the bond whole", "molecules": "Si₂H₇O₂⁻ + 6 H₂O", "free_energy_at_25_C_kJ_per_mol": {"ωB97M-V": 36.9, "PBE0-D3(BJ)": 38.2, "r²SCAN-D4": 34.4, "LC-ωPBE-D3(BJ)": 47.1, "ωB97M-V in C-PCM": 23.4}, "energy_without_thermal_terms_by_ωB97M-V_kJ_per_mol": -36.1, "centre": "Si1", "centre's_charge": 0.33, "centre's_neighbours": [{"atoms": "Si1–Si2", "group": "SiH₃(O), which leaves", "length_ang": 2.35, "bond_order": 0.97, "charge": 0.51}, {"atoms": "Si1–H11", "group": "H", "length_ang": 1.495, "bond_order": 0.96, "charge": -0.15, "angle_from_the_leaving_atom": 110}, {"atoms": "Si1–H12", "group": "H", "length_ang": 1.495, "bond_order": 0.96, "charge": -0.15, "angle_from_the_leaving_atom": 109}, {"atoms": "Si1–H13", "group": "H", "length_ang": 1.491, "bond_order": 0.95, "charge": -0.15, "angle_from_the_leaving_atom": 118}]}, {"point": "saddle 2", "what": "Between the two ends of its descents, Si1–O3 forms, Si1–Si2 breaks and O3–O4 breaks.", "unstable_mode_per_cm": "559i", "that_mode_mostly_changes": ["O3–O4", "Si1–O3"], "free_energy_at_25_C_kJ_per_mol": {"ωB97M-V": 76.0, "PBE0-D3(BJ)": 63.9, "r²SCAN-D4": 34.9, "LC-ωPBE-D3(BJ)": 105.5, "ωB97M-V in C-PCM": 64.8}, "energy_without_thermal_terms_by_ωB97M-V_kJ_per_mol": 9.6, "centre": "Si1", "centre's_charge": 0.32, "centre's_neighbours": [{"atoms": "Si1–Si2", "group": "SiH₃(O), which leaves", "length_ang": 2.466, "bond_order": 0.69, "charge": 0.67}, {"atoms": "Si1–O3", "group": "O(O)(Si)", "length_ang": 2.561, "bond_order": 0.19, "charge": -0.58, "hydrogen_bonds_accepted": 2, "angle_from_the_leaving_atom": 41}, {"atoms": "Si1–H11", "group": "H", "length_ang": 1.494, "bond_order": 0.94, "charge": -0.14, "angle_from_the_leaving_atom": 103}, {"atoms": "Si1–H12", "group": "H", "length_ang": 1.494, "bond_order": 0.95, "charge": -0.14, "angle_from_the_leaving_atom": 104}, {"atoms": "Si1–H13", "group": "H", "length_ang": 1.487, "bond_order": 0.94, "charge": -0.15, "angle_from_the_leaving_atom": 129}], "other_changing_bonds": [{"atoms": "O3–O4", "length_ang": 1.68, "bond_order": 0.74}]}, {"point": "the products' complex", "molecules": "SiH₄O + SiH₃O⁻ + 6 H₂O", "free_energy_at_25_C_kJ_per_mol": {"ωB97M-V": -487.5, "PBE0-D3(BJ)": -469.7, "r²SCAN-D4": -481.4, "LC-ωPBE-D3(BJ)": -474.1, "ωB97M-V in C-PCM": -501.3}, "energy_without_thermal_terms_by_ωB97M-V_kJ_per_mol": -558.2, "centre": "Si1", "centre's_charge": 1.02, "centre's_neighbours": [{"atoms": "Si1–Si2", "group": "SiH₃(O), which leaves", "length_ang": 4.195, "bond_order": 0, "charge": 1.01}, {"atoms": "Si1–O4", "group": "OH", "length_ang": 1.648, "bond_order": 0.77, "charge": -0.91, "hydrogen_bonds_accepted": 2}, {"atoms": "Si1–H11", "group": "H", "length_ang": 1.487, "bond_order": 0.91, "charge": -0.19}, {"atoms": "Si1–H12", "group": "H", "length_ang": 1.487, "bond_order": 0.9, "charge": -0.19}, {"atoms": "Si1–H13", "group": "H", "length_ang": 1.483, "bond_order": 0.93, "charge": -0.17}]}], "barrier": {"at_25_C_kJ_per_mol": {"ωB97M-V": 76.0, "PBE0-D3(BJ)": 63.9, "r²SCAN-D4": 43.6, "LC-ωPBE-D3(BJ)": 105.5, "ωB97M-V in C-PCM": 64.8}, "range_over_the_methods_kJ_per_mol": 61.9, "that_range_as_percent_of_ωB97M-V's_barrier": 81, "by_ωB97M-V_it_runs": "from the separate reactants to saddle 2", "its_parts_by_ωB97M-V_kJ_per_mol": {"energy_in_a_vacuum": -65.1, "the_continuum": 74.7, "zero_point_energy": 11.2, "thermal_enthalpy": -4.2, "minus_T_times_entropy": 59.5}, "the_same_rise_by_the_structures'_B3LYP-D4_kJ_per_mol": 73.9}, "rates": [{"celsius": 25, "barrier_by_ωB97M-V_kJ_per_mol": 76.0, "log10_of_the_rate_per_second_with_1_mol_per_L_of_etchant": {"ωB97M-V": -0.5, "PBE0-D3(BJ)": 1.6, "r²SCAN-D4": 5.2, "LC-ωPBE-D3(BJ)": -5.7, "ωB97M-V in C-PCM": 1.4}, "log10_of_the_dilute_rate_constant_from_the_separate_reactants_by_ωB97M-V_L_per_mol_s": -0.5}, {"celsius": 80, "barrier_by_ωB97M-V_kJ_per_mol": 86.6, "log10_of_the_rate_per_second_with_1_mol_per_L_of_etchant": {"ωB97M-V": 0.1, "PBE0-D3(BJ)": 1.9, "r²SCAN-D4": 4.8, "LC-ωPBE-D3(BJ)": -4.3, "ωB97M-V in C-PCM": 1.7}}], "another_path": {"mechanism": "oxidation in several steps", "points": ["the reactants' complex", {"point": "saddle 3", "what": "Between the two ends of its descents, Si1–O3 forms.", "unstable_mode_per_cm": "66i", "that_mode_mostly_changes": ["Si1–O3"], "free_energy_at_25_C_kJ_per_mol": {"ωB97M-V": 49.0, "PBE0-D3(BJ)": 50.4, "r²SCAN-D4": 47.3, "LC-ωPBE-D3(BJ)": 58.4, "ωB97M-V in C-PCM": 38.8}, "energy_without_thermal_terms_by_ωB97M-V_kJ_per_mol": -23.8, "centre": "Si1", "centre's_charge": 0.45, "centre's_neighbours": [{"atoms": "Si1–Si2", "group": "SiH₃, which leaves", "length_ang": 2.342, "bond_order": 1.0, "charge": 0.37}, {"atoms": "Si1–O3", "group": "O(O)", "length_ang": 2.276, "bond_order": 0.17, "charge": -0.54, "hydrogen_bonds_accepted": 2, "angle_from_the_leaving_atom": 82}, {"atoms": "Si1–H11", "group": "H", "length_ang": 1.527, "bond_order": 0.85, "charge": -0.23, "angle_from_the_leaving_atom": 101}, {"atoms": "Si1–H12", "group": "H", "length_ang": 1.488, "bond_order": 0.93, "charge": -0.16, "angle_from_the_leaving_atom": 116}, {"atoms": "Si1–H13", "group": "H", "length_ang": 1.485, "bond_order": 0.94, "charge": -0.16, "angle_from_the_leaving_atom": 118}]}, {"point": "intermediate 2", "what": "an adduct", "molecules": "Si₂H₇O₂⁻ + 6 H₂O", "free_energy_at_25_C_kJ_per_mol": {"ωB97M-V": 38.7, "PBE0-D3(BJ)": 40.2, "r²SCAN-D4": 36.0, "LC-ωPBE-D3(BJ)": 50.6, "ωB97M-V in C-PCM": 25.3}, "energy_without_thermal_terms_by_ωB97M-V_kJ_per_mol": -39.0, "centre": "Si1", "centre's_charge": 0.52, "centre's_neighbours": [{"atoms": "Si1–Si2", "group": "SiH₃, which leaves", "length_ang": 2.352, "bond_order": 0.97, "charge": 0.32}, {"atoms": "Si1–O3", "group": "O(O)", "length_ang": 1.959, "bond_order": 0.32, "charge": -0.53, "hydrogen_bonds_accepted": 2, "angle_from_the_leaving_atom": 93}, {"atoms": "Si1–H11", "group": "H", "length_ang": 1.564, "bond_order": 0.78, "charge": -0.28, "angle_from_the_leaving_atom": 90}, {"atoms": "Si1–H12", "group": "H", "length_ang": 1.501, "bond_order": 0.89, "charge": -0.18, "angle_from_the_leaving_atom": 120}, {"atoms": "Si1–H13", "group": "H", "length_ang": 1.495, "bond_order": 0.91, "charge": -0.18, "angle_from_the_leaving_atom": 118}]}, {"point": "saddle 4", "what": "Between the two ends of its descents, Si2–O3 forms, Si1–Si2 breaks, O3–O4 breaks and H27 moves from O9 to O4.", "unstable_mode_per_cm": "568i", "that_mode_mostly_changes": ["O3–O4", "Si2–O3"], "free_energy_at_25_C_kJ_per_mol": {"ωB97M-V": 79.0, "PBE0-D3(BJ)": 67.2, "r²SCAN-D4": 33.7, "LC-ωPBE-D3(BJ)": 113.0, "ωB97M-V in C-PCM": 65.3}, "energy_without_thermal_terms_by_ωB97M-V_kJ_per_mol": 7.5, "centre": "Si1", "centre's_charge": 0.69, "centre's_neighbours": [{"atoms": "Si1–Si2", "group": "SiH₃, which leaves", "length_ang": 2.476, "bond_order": 0.67, "charge": 0.31}, {"atoms": "Si1–O3", "group": "O(O)", "length_ang": 1.766, "bond_order": 0.49, "charge": -0.59, "hydrogen_bonds_accepted": 2, "angle_from_the_leaving_atom": 72}, {"atoms": "Si1–H11", "group": "H", "length_ang": 1.495, "bond_order": 0.91, "charge": -0.19, "angle_from_the_leaving_atom": 122}, {"atoms": "Si1–H12", "group": "H", "length_ang": 1.496, "bond_order": 0.9, "charge": -0.19, "angle_from_the_leaving_atom": 126}, {"atoms": "Si1–H13", "group": "H", "length_ang": 1.546, "bond_order": 0.77, "charge": -0.25, "angle_from_the_leaving_atom": 81}], "other_changing_bonds": [{"atoms": "Si2–O3", "length_ang": 2.571, "bond_order": 0.2}, {"atoms": "O3–O4", "length_ang": 1.693, "bond_order": 0.73}]}, "the products' complex"], "barrier_at_25_C_kJ_per_mol": {"ωB97M-V": 79.0, "PBE0-D3(BJ)": 67.2, "r²SCAN-D4": 47.3, "LC-ωPBE-D3(BJ)": 113.0, "ωB97M-V in C-PCM": 65.3}}, "net_reaction": {"about": "That bond's reaction with the neutral reagent, between separate molecules in the continuum with no explicit water, each at 1 mol/L but for water, which is pure. The path's own products may differ from these, as by taking up water. Against eight measured equilibria, ωB97M-V's net reactions are 28 kJ/mol (109%) too favourable for the four in which HF replaces a borate's OH, and 6 (47%) off on average for the rest.", "smiles": "OO + [SiH3][SiH3] >> O + [SiH3]O[SiH3]", "free_energy_at_25_C_kJ_per_mol": {"ωB97M-V": -502.7, "PBE0-D3(BJ)": -475.6, "r²SCAN-D4": -489.2, "LC-ωPBE-D3(BJ)": -490.9, "CCSD(T)": -512.1, "ωB97M-V in C-PCM": -504.9}, "energy_without_thermal_terms_by_ωB97M-V_kJ_per_mol": -517.6}, "other_saddles_or_held_points": {"about": "These are the structures' own B3LYP-D4 energies, with no thermal terms, above the reactants' complex. None is on the paths above.", "list": [{"between": ["the reactants' complex", "the products' complex"], "is_a_saddle": true, "energy_kJ_per_mol": 52.2, "changing_bonds_ang": ["Si–Si 2.52", "Si–O 2.60", "O–O 1.61"]}]}, "starts_in_the_search": 7752, "series": ["Si–SiH₃, with H or SiH₃ on the centre, in which what changes is the number of SiH₃ groups on the centre", "Si–SiH₃, with H or OH on the centre, in which what changes is the number of OH groups on the centre", "Si–SiH₃, with H or F on the centre, in which what changes is the number of F groups on the centre", "MH₃–M′H₃, in which what changes is the elements M and M′", "Si–SiH₃, with H or NH₂ on the centre, in which what changes is the number of NH₂ groups on the centre", "SiH₃–SiH₃ with each etchant"], "structures_ang": {"the separate cluster": ["Si 0.959 0.636 -0.232", "Si -0.959 -0.636 0.233", "H 0.786 1.385 -1.506", "H 1.211 1.614 0.860", "H 2.148 -0.247 -0.360", "H -1.225 -1.594 -0.873", "H -0.777 -1.407 1.492", "H -2.143 0.249 0.387"], "the reactants' complex": ["Si -1.917 0.818 -2.178", "Si -1.400 -1.408 -1.640", "O 0.322 1.329 0.711", "O 1.258 1.369 1.836", "O 2.743 -1.650 -0.650", "O 1.962 -1.279 1.999", "O -1.716 0.058 1.681", "O 1.982 0.878 -1.230", "O -0.343 3.843 0.345", "O -0.595 -2.300 2.364", "H -2.475 1.550 -1.015", "H -2.926 0.836 -3.272", "H -0.705 1.533 -2.658", "H -1.006 -2.132 -2.880", "H -2.590 -2.089 -1.066", "H -0.282 -1.501 -0.672", "H 1.533 0.419 1.920", "H 2.125 -2.261 -1.077", "H 2.453 -0.746 -0.948", "H 1.084 -1.716 2.109", "H 2.239 -1.484 1.075", "H -0.929 0.582 1.295", "H -2.017 0.569 2.446", "H 1.291 1.066 -0.505", "H 1.516 1.008 -2.069", "H -0.072 2.880 0.487", "H 0.365 4.220 -0.196", "H -1.066 -1.458 2.119", "H -0.837 -2.932 1.671"], "saddle 1": ["Si 2.859 -0.748 -2.096", "Si 1.137 -2.234 -1.557", "O 0.455 -0.254 -0.407", "O 1.051 -0.071 0.911", "O -2.183 -0.170 -0.184", "O -2.225 -0.354 2.563", "O 0.445 2.184 -1.327", "O -0.478 1.856 2.237", "O -0.059 -2.039 2.492", "O -1.886 2.694 -0.074", "H 3.974 -1.402 -2.844", "H 2.350 0.340 -2.976", "H 3.468 -0.116 -0.896", "H -0.188 -1.908 -2.145", "H 1.491 -3.495 -2.325", "H 1.109 -2.743 -0.164", "H 0.715 -0.850 1.422", "H -1.180 -0.244 -0.258", "H -2.337 0.793 -0.228", "H -2.347 -0.375 1.580", "H -1.679 0.457 2.671", "H 0.489 1.219 -1.010", "H 0.460 2.135 -2.294", "H 0.117 1.229 1.761", "H -1.010 2.263 1.519", "H -0.902 -1.525 2.579", "H -0.292 -2.818 1.964", "H -2.286 3.552 -0.280", "H -1.067 2.627 -0.634"], "intermediate 1": ["Si 3.073 -0.695 -1.918", "Si 1.035 -1.832 -1.639", "O 0.288 -0.432 -0.467", "O 1.026 -0.266 0.773", "O -2.384 -0.133 0.002", "O -2.102 -0.279 2.755", "O 0.242 2.011 -1.559", "O -0.266 1.803 2.190", "O -0.069 -2.094 2.461", "O -1.858 2.672 0.026", "H 4.218 -1.598 -1.592", "H 3.246 -0.338 -3.359", "H 3.290 0.563 -1.147", "H -0.165 -1.428 -2.444", "H 1.491 -2.934 -2.648", "H 0.917 -2.774 -0.484", "H 0.673 -1.001 1.343", "H -1.422 -0.309 -0.173", "H -2.440 0.843 -0.037", "H -2.353 -0.306 1.800", "H -1.496 0.497 2.775", "H 0.294 1.087 -1.181", "H 0.034 1.885 -2.497", "H 0.250 1.141 1.676", "H -0.841 2.227 1.518", "H -0.866 -1.532 2.638", "H -0.407 -2.872 1.992", "H -2.276 3.526 -0.160", "H -1.133 2.566 -0.644"], "saddle 2": ["Si -0.038 -2.913 -0.255", "Si 1.632 -1.944 -1.788", "O 0.666 -0.607 -1.117", "O 1.077 0.929 -1.659", "O 1.154 -0.016 1.594", "O -1.439 -0.042 2.593", "O -0.193 2.859 -0.198", "O -2.391 1.534 0.566", "O 1.553 2.648 1.964", "O -2.076 -0.193 -1.656", "H 0.783 -3.782 0.641", "H -0.829 -3.828 -1.131", "H -1.016 -2.207 0.616", "H 2.975 -1.496 -1.308", "H 1.983 -3.432 -2.009", "H 1.415 -1.596 -3.228", "H 0.688 0.875 -2.548", "H 0.249 -0.068 1.983", "H 1.017 -0.198 0.638", "H -1.857 0.520 1.894", "H -1.774 -0.936 2.422", "H 0.229 2.160 -0.761", "H 0.410 2.919 0.579", "H -1.610 2.103 0.313", "H -3.133 2.141 0.704", "H 1.502 1.663 1.844", "H 2.461 2.887 1.725", "H -1.123 -0.374 -1.509", "H -2.314 0.395 -0.908"], "the products' complex": ["Si 0.860 1.835 -2.792", "Si -1.184 -1.735 -1.972", "O -0.541 -0.835 -0.792", "O 0.378 1.456 -1.263", "O -1.016 3.101 0.536", "O 1.663 -1.670 0.539", "O -1.515 -0.742 1.641", "O 0.230 -2.454 2.860", "O -0.090 1.439 2.635", "O 2.107 1.042 0.939", "H 1.702 0.755 -3.370", "H -0.301 2.053 -3.694", "H 1.650 3.088 -2.714", "H -0.471 -3.037 -2.148", "H -1.127 -1.032 -3.291", "H -2.619 -2.066 -1.720", "H -0.026 0.506 -1.084", "H -0.560 2.588 -0.167", "H -0.762 2.618 1.353", "H 0.864 -1.419 0.002", "H 1.280 -2.026 1.370", "H -1.213 -0.780 0.678", "H -2.483 -0.773 1.627", "H -0.080 -3.370 2.818", "H -0.511 -1.913 2.492", "H 0.747 1.305 2.132", "H -0.648 0.676 2.361", "H 1.599 1.331 0.150", "H 2.067 0.057 0.869"], "saddle 3": ["Si 0.087 -2.003 1.949", "Si 1.807 -3.064 0.766", "O 0.355 -0.433 0.322", "O -0.242 -0.775 -0.965", "O 2.680 0.640 -0.259", "O 1.360 3.043 -0.760", "O -0.561 1.930 1.133", "O -2.710 1.935 -0.598", "O -2.961 -0.857 -0.633", "O -0.561 1.667 -2.273", "H -0.082 -2.953 3.132", "H 0.465 -0.767 2.685", "H -1.284 -2.068 1.381", "H 3.093 -2.339 0.967", "H 2.040 -4.466 1.224", "H 1.561 -3.130 -0.699", "H -0.250 0.085 -1.452", "H 3.227 0.591 0.538", "H 1.817 0.173 -0.013", "H 1.932 2.266 -0.558", "H 0.716 2.681 -1.406", "H 0.061 2.500 0.638", "H -0.267 1.008 0.865", "H -2.021 2.009 0.108", "H -2.944 0.979 -0.586", "H -3.166 -1.245 0.231", "H -1.974 -0.924 -0.708", "H -0.757 1.678 -3.221", "H -1.420 1.841 -1.809"], "intermediate 2": ["Si -2.128 2.095 0.042", "Si -1.107 2.816 -1.951", "O -0.952 0.537 0.210", "O -1.141 -0.408 -0.881", "O -1.033 -2.818 0.514", "O 1.440 -0.733 -1.770", "O 2.275 -1.092 1.953", "O 1.678 1.098 0.326", "O 1.631 -2.942 -0.077", "O -0.512 -0.902 2.512", "H -3.024 3.377 0.055", "H -1.493 2.393 1.370", "H -3.281 1.150 -0.068", "H -0.028 1.971 -2.538", "H -2.131 3.002 -3.023", "H -0.505 4.168 -1.736", "H -0.233 -0.476 -1.280", "H -1.187 -2.047 -0.081", "H -0.917 -2.371 1.382", "H 1.769 -0.024 -1.179", "H 1.607 -1.562 -1.266", "H 2.199 -0.263 1.431", "H 2.168 -1.803 1.284", "H 0.687 0.990 0.309", "H 1.849 2.048 0.403", "H 1.969 -3.832 -0.253", "H 0.663 -3.043 0.124", "H 0.465 -0.991 2.460", "H -0.729 -0.336 1.729"], "saddle 4": ["Si -2.438 1.203 -1.332", "Si -0.434 1.960 -2.572", "O -1.041 0.368 -0.647", "O -1.445 -0.716 0.590", "O 2.839 -0.269 0.225", "O 0.987 -1.337 -1.608", "O 1.780 -1.747 2.376", "O 0.985 1.750 0.747", "O 0.053 -2.933 0.518", "O 0.002 0.374 2.856", "H -3.225 0.003 -1.753", "H -2.957 1.787 -0.056", "H -3.109 2.221 -2.283", "H 0.974 1.497 -2.435", "H -0.421 3.438 -2.364", "H -0.821 1.727 -3.997", "H -1.072 -0.236 1.360", "H 2.282 -0.642 -0.497", "H 2.578 -0.803 1.012", "H 0.779 -2.121 -1.060", "H 0.262 -0.715 -1.377", "H 1.183 -1.036 2.695", "H 1.201 -2.294 1.799", "H 1.735 1.137 0.558", "H 0.248 1.363 0.223", "H -0.496 -3.725 0.620", "H -0.575 -2.155 0.536", "H 0.405 1.026 2.226", "H -0.261 0.877 3.641"]}, "run_times": ["search by a learned potential (OrbMol-v2) plus a model of solvation (29 atoms): 964 s on 32 vCPUs (AMD EPYC).", "convergence of saddles, with the descents to their ends, by B3LYP-D4 in C-PCM water, in PySCF, 5 runs (29 atoms): 709 to 2,724 s each on 8 vCPUs (AMD EPYC).", "relaxation of the lowest candidates by B3LYP-D4 in C-PCM water, in PySCF, 4 runs (29 atoms): 407 to 890 s each on 8 vCPUs (AMD EPYC).", "vibrations by B3LYP-D4 in C-PCM water, in PySCF, 9 runs (21 to 29 atoms): 324 to 1,095 s each on 16 vCPUs (AMD EPYC, Intel Xeon).", "def2-TZVPD single points in PySCF, in four functionals in SMD water, and in ωB97M-V also in C-PCM and a vacuum, 15 runs (3 to 29 atoms): 18 to 1,204 s each on 4 vCPUs (AMD EPYC, Intel Xeon).", "search by a learned potential (OrbMol-v2) plus a model of solvation, 4 runs (3 to 9 atoms): 10 to 188 s each on 4 vCPUs (AMD EPYC, Intel Xeon).", "relaxation of the lowest candidates by B3LYP-D4 in C-PCM water, in PySCF, 5 runs (3 to 21 atoms): 16 to 841 s each on 4 vCPUs (AMD EPYC).", "vibrations by B3LYP-D4 in C-PCM water, in PySCF, 4 runs (3 to 9 atoms): 7 to 81 s each on 4 vCPUs (AMD EPYC).", "search by a learned potential (OrbMol-v2) plus a model of solvation (21 atoms): 917 s on 16 vCPUs (AMD EPYC)."]}